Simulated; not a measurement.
{"formula": "Zn2MoO4(TeO3)", "space_group": "P2_1", "property": "phonon spectrum", "method": {"name": "harmonic phonons by finite displacements in r²SCAN", "program": "The DFT code for the forces and phonopy 4.13 for the dynamical matrices, with our own scripts for the force constants, their interpolation and the sums", "known_error": "In our tests of r²SCAN on insulators without moments, the highest optical frequency at Γ, without any longitudinal shift, was typically 1.3% from the measured one (91 crystals) and the entropy at 298 K 1.2% (62), with nine in ten within about 6 and 4%, but one soft polar mode was 30% too low. Those tests had phonopy's usual interpolation, and not this one, which hasn't been tested against measurement. It's least sure for the softest sound waves, which it can make too stiff or too soft, and so for the displacements, above all in layers, chains or molecules."}, "notes": ["The force constants are from frozen waves at 8 distinct wavevectors, on a superlattice that is at least 10 Å across.", "The LO–TO splitting is from Born charges and ε∞ found by perturbation theory with r²SCAN.", "The optical frequencies at Γ are without the shift of the longitudinal modes.", "The sums over the modes are given whether or not the crystal survives to each temperature, and leave out anharmonicity and thermal expansion.", "An instability between the calculated wavevectors could be missed, as could a weak one to a uniform strain.", "The Debye temperature is that of a Debye spectrum with the same mean frequency, and can lie far from the usual one, which rests on the sound waves.", "Wavevectors q are in the reciprocal axes of the conventional cell.", "The values leave out spin–orbit coupling.", "The remaining notes are on the crystal's structure and ground state.", "In a wide-gap oxide of Ti, V, Nb, Ta, Mo or W, the gap in r²SCAN is typically 0 to 15% below the measured edge of absorption, by our tests."], "values": {"has_imaginary_modes": false, "highest_frequency_cm-1": 945, "optical_frequencies_at_gamma_cm-1": [64, 77, 79, 82, 85, 87, 101, 103, 107, 108, 116, 132, 132, 136, 145, 154, 155, 164, 166, 170, 176, 182, 196, 198, 204, 207, 232, 260, 262, 277, 283, 287, 290, 308, 310, 319, 326, 333, 336, 342, 351, 387, 395, 399, 423, 476, 489, 511, 518, 662, 674, 690, 714, 734, 753, 779, 802, 810, 854, 863, 908, 927, 934], "highest_longitudinal_frequency_at_gamma_cm-1": 942, "frequencies_at_zone_boundary_cm-1": {"q = (0, 0, 1/2)": [43, 45, 48, 59, 63, 73, 81, 88, 88, 92, 100, 102, 114, 126, 128, 130, 132, 144, 148, 153, 162, 171, 177, 181, 182, 195, 202, 215, 217, 226, 258, 260, 277, 289, 289, 300, 304, 317, 319, 326, 333, 340, 344, 364, 385, 390, 404, 421, 477, 497, 508, 553, 662, 671, 690, 705, 754, 759, 790, 801, 810, 875, 882, 911, 935, 942], "q = (0, 1/2, 1/2)": [45, 45, 59, 59, 62, 62, 84, 84, 90, 90, 101, 101, 116, 116, 129, 129, 142, 142, 156, 156, 170, 170, 180, 180, 192, 192, 204, 204, 218, 218, 257, 257, 278, 278, 297, 297, 303, 303, 321, 321, 342, 342, 349, 349, 395, 395, 414, 414, 485, 485, 527, 527, 667, 667, 696, 696, 752, 752, 795, 795, 855, 855, 898, 898, 934, 934], "q = (0, 1/2, 0)": [45, 45, 49, 49, 56, 56, 86, 86, 94, 94, 108, 108, 120, 120, 137, 137, 138, 138, 154, 154, 165, 165, 176, 176, 189, 189, 210, 210, 218, 218, 261, 261, 282, 282, 295, 295, 304, 304, 316, 316, 340, 340, 344, 344, 397, 397, 423, 423, 485, 485, 515, 515, 673, 673, 705, 705, 744, 744, 793, 793, 856, 856, 899, 899, 931, 931], "q = (1/2, 0, 0)": [47, 59, 62, 71, 73, 77, 82, 90, 99, 101, 102, 113, 119, 122, 128, 130, 136, 147, 151, 158, 160, 166, 173, 173, 179, 192, 193, 215, 216, 221, 251, 259, 266, 283, 290, 299, 301, 317, 322, 327, 336, 342, 344, 363, 387, 393, 395, 411, 471, 482, 516, 523, 673, 674, 714, 725, 745, 746, 797, 817, 831, 846, 886, 890, 924, 945], "q = (1/2, 0, 1/2)": [48, 53, 61, 62, 72, 77, 81, 90, 93, 104, 107, 113, 121, 122, 125, 128, 137, 143, 150, 160, 168, 176, 180, 180, 192, 193, 201, 206, 209, 213, 254, 258, 274, 282, 287, 297, 310, 312, 321, 328, 336, 342, 355, 358, 382, 390, 400, 412, 477, 482, 514, 515, 673, 674, 700, 705, 744, 751, 792, 824, 830, 846, 886, 891, 926, 943], "q = (1/2, 1/2, 1/2)": [57, 57, 66, 66, 73, 73, 83, 83, 97, 97, 110, 110, 122, 122, 133, 133, 140, 140, 161, 161, 167, 167, 172, 172, 184, 184, 205, 205, 220, 220, 258, 258, 272, 272, 301, 301, 304, 304, 326, 326, 340, 340, 353, 353, 392, 392, 408, 408, 479, 479, 515, 515, 671, 671, 705, 705, 747, 747, 804, 804, 840, 840, 886, 886, 937, 937], "q = (1/2, 1/2, 0)": [58, 58, 66, 66, 79, 79, 88, 88, 99, 99, 109, 109, 116, 116, 134, 134, 143, 143, 149, 149, 164, 164, 172, 172, 194, 194, 201, 201, 211, 211, 256, 256, 270, 270, 305, 305, 309, 309, 318, 318, 338, 338, 351, 351, 395, 395, 407, 407, 476, 476, 520, 520, 673, 673, 722, 722, 745, 745, 803, 803, 835, 835, 888, 888, 937, 937]}, "dispersion_cm-1": {"(ζ, 0, 0)": {"ζ = 0": [0, 0, 0, 66, 77, 79, 82, 85, 87, 101, 103, 107, 110, 117, 132, 135, 145, 145, 154, 163, 164, 167, 170, 182, 182, 198, 203, 207, 211, 232, 261, 262, 277, 285, 287, 290, 310, 310, 320, 326, 333, 336, 341, 351, 387, 395, 400, 423, 480, 489, 511, 526, 662, 690, 711, 724, 748, 753, 779, 810, 835, 863, 882, 908, 931, 934], "ζ = 1/4*": [35, 38, 60, 65, 71, 73, 86, 91, 95, 101, 103, 112, 113, 126, 132, 134, 136, 144, 152, 156, 159, 168, 171, 173, 190, 192, 198, 207, 216, 225, 257, 260, 268, 286, 289, 294, 309, 316, 317, 329, 334, 339, 343, 356, 388, 393, 399, 417, 475, 487, 512, 526, 666, 684, 712, 723, 742, 753, 788, 819, 827, 854, 886, 898, 928, 940], "ζ = 1/2": [47, 59, 62, 71, 73, 77, 82, 90, 99, 101, 102, 113, 119, 122, 128, 130, 136, 147, 151, 158, 160, 166, 173, 173, 179, 192, 193, 215, 216, 221, 251, 259, 266, 283, 290, 299, 301, 317, 322, 327, 336, 342, 344, 363, 387, 393, 395, 411, 471, 482, 516, 523, 673, 674, 714, 725, 745, 746, 797, 817, 831, 846, 886, 890, 924, 945]}, "(0, ζ, 0)": {"ζ = 0": [0, 0, 0, 64, 77, 82, 83, 85, 92, 102, 103, 107, 108, 116, 132, 133, 136, 146, 155, 157, 165, 166, 170, 177, 182, 196, 201, 204, 224, 232, 260, 263, 282, 283, 287, 291, 308, 311, 319, 326, 333, 336, 345, 351, 391, 399, 421, 423, 476, 493, 512, 518, 672, 674, 696, 714, 734, 753, 780, 802, 854, 858, 889, 908, 927, 934], "ζ = 1/4*": [22, 26, 32, 64, 66, 72, 82, 87, 92, 101, 104, 107, 114, 122, 128, 136, 136, 144, 156, 157, 160, 168, 174, 174, 187, 194, 204, 205, 220, 228, 260, 262, 282, 282, 291, 292, 306, 309, 317, 322, 336, 338, 345, 348, 393, 399, 422, 423, 479, 490, 513, 517, 672, 674, 699, 711, 737, 750, 784, 800, 855, 857, 892, 906, 928, 933], "ζ = 1/2": [45, 45, 49, 49, 56, 56, 86, 86, 94, 94, 108, 108, 120, 120, 137, 137, 138, 138, 154, 154, 165, 165, 176, 176, 189, 189, 210, 210, 218, 218, 261, 261, 282, 282, 295, 295, 304, 304, 316, 316, 340, 340, 344, 344, 397, 397, 423, 423, 485, 485, 515, 515, 673, 673, 705, 705, 744, 744, 793, 793, 856, 856, 899, 899, 931, 931]}, "(0, 0, ζ)": {"ζ = 0": [0, 0, 0, 65, 77, 79, 85, 86, 87, 101, 104, 107, 108, 120, 132, 133, 140, 145, 154, 156, 164, 170, 174, 178, 182, 197, 198, 207, 209, 235, 262, 265, 277, 284, 290, 300, 308, 310, 319, 326, 333, 341, 343, 351, 387, 395, 399, 427, 476, 489, 511, 553, 662, 675, 690, 718, 753, 759, 779, 807, 810, 863, 890, 913, 934, 942], "ζ = 1/4*": [25, 27, 46, 57, 71, 77, 81, 88, 91, 97, 101, 105, 114, 118, 123, 134, 139, 143, 151, 159, 163, 170, 177, 179, 181, 193, 201, 209, 214, 231, 259, 263, 276, 287, 293, 295, 306, 314, 319, 326, 336, 338, 346, 356, 387, 391, 402, 424, 477, 493, 510, 553, 662, 673, 690, 711, 754, 759, 784, 804, 811, 868, 887, 912, 934, 942], "ζ = 1/2": [43, 45, 48, 59, 63, 73, 81, 88, 88, 92, 100, 102, 114, 126, 128, 130, 132, 144, 148, 153, 162, 171, 177, 181, 182, 195, 202, 215, 217, 226, 258, 260, 277, 289, 289, 300, 304, 317, 319, 326, 333, 340, 344, 364, 385, 390, 404, 421, 477, 497, 508, 553, 662, 671, 690, 705, 754, 759, 790, 801, 810, 875, 882, 911, 935, 942]}}, "density_of_states": {"bin_width_cm-1": 50, "percent_of_modes": [2, 13, 13, 12, 5, 9, 11, 5, 3, 3, 3, 0, 0, 4, 4, 3, 4, 3, 4]}, "mean_frequency_cm-1": 349, "mean_frequency_by_element_cm-1": {"Zn": 174, "Mo": 292, "Te": 181, "O": 431}, "debye_temperature_of_the_mean_frequency_K": 670, "widest_gap_cm-1": 109, "branch_groups": [{"branches": 30, "range_cm-1": [0, 235], "kinetic_energy_percent": {"O": 38, "Zn": 34, "Te": 16, "Mo": 12}}, {"branches": 14, "range_cm-1": [251, 364], "kinetic_energy_percent": {"O": 80}}, {"branches": 4, "range_cm-1": [382, 428], "kinetic_energy_percent": {"O": 87}}, {"branches": 2, "range_cm-1": [471, 497], "kinetic_energy_percent": {"O": 92}}, {"branches": 2, "range_cm-1": [508, 553], "kinetic_energy_percent": {"O": 88}}, {"branches": 4, "range_cm-1": [662, 725], "kinetic_energy_percent": {"O": 91}}, {"branches": 2, "range_cm-1": [734, 763], "kinetic_energy_percent": {"O": 91}}, {"branches": 6, "range_cm-1": [779, 917], "kinetic_energy_percent": {"O": 83, "Mo": 16}}, {"branches": 2, "range_cm-1": [924, 945], "kinetic_energy_percent": {"O": 97}}], "zero_point_energy_meV_per_atom": 64.9, "vibrational_free_energy_meV_per_atom": {"50 K": 65, "100 K": 62, "200 K": 50, "298 K": 29, "600 K": -69, "1000 K": -255}, "vibrational_entropy_J_per_K_mol_atoms": {"50 K": 2.4, "100 K": 7.3, "200 K": 16.3, "298 K": 23.4, "600 K": 38.2, "1000 K": 50.3}, "isochoric_heat_capacity_J_per_K_mol_atoms": {"50 K": 4.6, "100 K": 9.9, "200 K": 16.0, "298 K": 19.2, "600 K": 23.0, "1000 K": 24.2}, "isochoric_specific_heat_at_298_K_J_per_g_K": 0.452, "mean_on_site_force_constant_N_per_m": {"Zn": 150, "Mo": 948, "Te": 477, "O": 242}, "rms_displacement_along_one_axis_at_298_K_Å": {"Zn": 0.099, "Mo": 0.093, "Te": 0.09, "O": 0.121}, "rms_displacement_along_one_axis_at_0_K_Å": {"Zn": 0.045, "Mo": 0.038, "Te": 0.036, "O": 0.065}, "rms_displacement_by_axis_at_298_K_Å": {"Zn": {"a": 0.092, "b": 0.106, "c": 0.099}, "Mo": {"a": 0.089, "b": 0.103, "c": 0.087}, "Te": {"a": 0.091, "b": 0.089, "c": 0.09}, "O": {"a": 0.12, "b": 0.124, "c": 0.12}}}, "structure": {"cell": {"a": 5.163, "b": 8.43, "c": 7.267, "beta": 99.53}, "sites": [["Zn", "2a", 0.0233, 0, 0.2616], ["Zn", "2a", 0.4476, 0.176, 0.9859], ["Mo", "2a", 0.4227, 0.67, 0.4832], ["Te", "2a", 0.0141, 0.8886, 0.8574], ["O", "2a", 0.1882, 0.346, 0.954], ["O", "2a", 0.2057, 0.6972, 0.8689], ["O", "2a", 0.2212, 0.5204, 0.5522], ["O", "2a", 0.2454, 0.8484, 0.4473], ["O", "2a", 0.2522, 0.9891, 0.0487], ["O", "2a", 0.2872, 0.1935, 0.3453], ["O", "2a", 0.4966, 0.1096, 0.7337]], "relaxed_in": "r²SCAN", "starting_structure": "a measured one from the Crystallography Open Database"}, "ground_state": {"method": "r²SCAN", "program": "dft", "energy_above_hull_meV_per_atom": 0, "magnetic_order": "none"}, "notes_on_the_results": {"notes": ["For the interpolation, each force constant, apart from the dipoles' part, which is summed by Ewald's method, is shared among its pair's periodic images, with weights that fall as the seventh power of their distance, and the shares are then adjusted to meet Born and Huang's conditions of rotational invariance and zero stress. That leaves the modes at the superlattice's own wavevectors as they were calculated.", "The zone's boundary is listed only where a wave doubles the cell. The softest mode there has 48% of its kinetic energy on Te, 24% on O and 23% on Zn, and moves the atoms mostly along a.", "The dispersion's lines are in the reciprocal axes of the conventional cell, and run from Γ up to the wave that doubles the primitive cell. A point with * is interpolated, which is least sure for the lowest branches, and can make a real mode imaginary, or an imaginary one real. At ζ = 0 the longitudinal modes have their shift for that direction."]}, "run_times": {"this_property": ["r²SCAN single point, 69 runs (22 atoms, 32 k-points): 23 to 33 s each on 4 vCPUs (AMD EPYC), summing to 34 min.", "r²SCAN single point, 234 runs (44 atoms, 16 k-points): 12 to 47 s each on 16 vCPUs (AMD EPYC), summing to 77 min.", "r²SCAN DFPT permittivity and Born charges with their ground state (22 atoms, 36 k-points, further k-points of its own for the field's response): 42 s on 16 vCPUs (Intel Xeon).", "phonopy, phonon spectrum and thermal properties from given force constants (22 atoms): 20 s on 4 vCPUs (Intel Xeon).", "phonopy, phonon spectrum and thermal properties from given force constants (22 atoms): 35 s on 1 vCPU (Intel Xeon).", "phonopy, phonon density of states from given force constants (22 atoms): 10 s on 1 vCPU (Intel Xeon).", "phonopy, phonon dispersion from given force constants (22 atoms): 1 s on 1 vCPU (Intel Xeon).", "Together these used 23 vCPU-hours."]}}